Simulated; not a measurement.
{"formula": "SrNi2In", "space_group": "Pmma", "property": "plasma frequency and Fermi velocity", "method": {"name": "r²SCAN", "program": "The DFT code and BoltzTraP2 26.3.1", "known_error": "In our tests on 28 metals, its plasma frequencies missed the measured ones by 13% in the median and were mostly too high, most of all in the magnets Fe and FeSn, at 1.7 and 2.6 times the measured."}, "notes": ["BoltzTraP2 interpolated the bands from 230 irreducible k-points. The sums over the Fermi surface are at 300 K, without spin–orbit coupling. The plasma frequency is Drude's, unscreened. All electrons are taken to have one mean free path λ, which isn't calculated. Correlations that make electrons heavier are left out.", "These are the figures of the magnetic order that is given, and can change much with that order."], "caution": "The crystal's structure or ground state is in some doubt; see the notes after the results.", "structure": {"cell": {"a": 5.293, "b": 4.052, "c": 7.425}, "sites": [["Sr", "2e", 0.25, 0, 0.2991], ["Ni", "2b", 0, 0.5, 0], ["Ni", "2e", 0.25, 0, 0.9172], ["In", "2f", 0.25, 0.5, 0.6919]], "relaxed_in": "r²SCAN", "starting_structure": "a calculated one from the Open Quantum Materials Database"}, "values": {"plasma_frequency_eV": 4.04, "rms_fermi_velocity_1e5_m_per_s": 4.08, "resistivity_times_mean_free_path_1e-16_ohm_m2": 13.5, "lowest_plasma_frequency_eV": 3.38, "highest_plasma_frequency_eV": 4.43, "resistivity_times_mean_free_path_along_best_axis_1e-16_ohm_m2": 11.5, "resistivity_times_mean_free_path_along_worst_axis_1e-16_ohm_m2": 16.6, "spin_polarisation_of_current_percent": 1}, "ground_state": {"method": "r²SCAN", "program": "dft", "energy_above_hull_meV_per_atom": 79, "magnetic_order": "ferromagnetic", "kind_of_order_is_decided_in_this_method": false}, "notes_on_the_results": {"notes": ["The plasma frequency is 4.43 eV along a, 4.25 along c and 3.38 along b, with a root mean square of 4.04.", "The resistivity times λ is 11.5 × 10⁻¹⁶ Ω m² along a, 13.4 along c and 16.6 along b, with a harmonic mean of 13.5.", "The mean plasma frequency is 2.87 eV for the majority spin and 2.85 eV for the minority spin, which add in squares. In these sums the two spins have 0.33 and 0.42 states per eV and atom, with root-mean-square velocities of 4.39 and 3.83 × 10⁵ m/s. With one relaxation time, the current's spin polarisation is 1%, in favour of the majority spin.", "The remaining notes are on the crystal's structure and ground state.", "The magnetic order is undecided, since the lowest states are too close to rank with confidence. DFT often gives a metal weak moments that the real one lacks, so this one's may not be real."]}, "run_times": {"this_property": ["r²SCAN single point with band energies, 3 runs (8 atoms, 540 k-points, spin-polarised): from 19 s (bands at 90 k-points) to 29 s (bands at 320 k-points) on 16 vCPUs (AMD EPYC), summing to 67 s.", "BoltzTraP2, band interpolation and Boltzmann transport, 2 runs (8 atoms, 13 bands): 8 s (90 irreducible k-points) and 9 s (230 irreducible k-points) on 4 vCPUs (AMD EPYC).", "Together these used 19 vCPU-minutes."]}}